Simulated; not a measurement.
{"formula": "NiCm2SnO6", "space_group": "P2_1/c", "property": "magnetic ordering temperature, exchange couplings and magnons", "method": {"name": "r²SCAN+U (U = 2.4 eV on Ni) fit to collinear orders' energies, with a classical Monte Carlo", "program": "The DFT code and UppASD 6.0.2", "known_error": "On oxides and fluorides with a U it was mostly too low, and came within a quarter of the measured ordering temperature for 7 of 9 in our first test but only 1 of 11 in a second, where it gave 0.1 to 2 times the measured one, and it was far too high for a ferromagnetic iodide."}, "notes": ["These values belong to the calculated collinear order, which may well not be the real one, and another order would have others.", "The couplings are from the energies of collinear orders, with the relaxed crystal held. 24 runs were made, in cells of up to 40 atoms. The k-meshes have 24 to 36 points.", "The Curie–Weiss temperature is much rougher than an ordering temperature, and can have the wrong sign where couplings compete.", "With a U the couplings and magnons may still be too strong. Classical spins order too low, which can hide that in the temperature.", "The remaining notes are on the crystal's structure and ground state.", "Nearly all the compounds of Cm from which the hull is built are copies of like elements' compounds, so a missing competing phase is likelier than usual.", "In our tests on oxides, the gap in r²SCAN with a U missed measured ones by 0.5 eV on average, and was about as often too wide as too narrow.", "With spin–orbit coupling a gap in r²SCAN+U is usually too narrow, so it needn't be nearer the real one than the gap without.", "r²SCAN+U can choose the wrong magnetic order, or give one to a crystal that really has none."], "caution": "Some of these results are doubtful; see the notes after them.", "values": {"neel_temperature_K": null}, "structure": {"cell": {"a": 5.498, "b": 5.758, "c": 9.574, "beta": 124.32}, "sites": [["Ni", "2a", 0, 0, 0], ["Cm", "4e", 0.231, 0.061, 0.7493], ["Sn", "2d", 0.5, 0, 0.5], ["O", "4e", 0.1425, 0.196, 0.4448], ["O", "4e", 0.2489, 0.7021, 0.4425], ["O", "4e", 0.3607, 0.0378, 0.2512]], "relaxed_in": "r²SCAN+U (U = 2.4 eV on Ni)", "starting_structure": "a guess, made by putting other elements into another crystal's structure, with its cell estimated from like compounds, by learned potentials and a fit to DFT's volumes"}, "ground_state": {"method": "r²SCAN+U", "program": "dft", "energy_above_hull_meV_per_atom": 24, "magnetic_order": "antiferromagnetic"}, "notes_on_the_results": {"notes": ["Because of the f moments of Cm, none of the figures below is given as a value.", "They are fitted to E = −Σ J e·e over pairs of unit vectors, so a positive J favours parallel spins. There are 16 couplings, out to 5.8 Å, which take in those of longer bonds. Of the couplings, 6 are too small to tell from none, and taken as none. The fit misses the energies by 0.26 meV per spin, where those energies span 8.8 meV per spin. So large a misfit could hide weak couplings that matter, so the results are rough. The spins are Ni 2.0 and Cm 7.0 μB, by the orders' net moments. Spin–orbit coupling is left out, and the functional describes the f moments of Cm badly, so what follows may be far from the truth.", "The chief couplings in meV, each with the first atom's number of such neighbours and how their spins lie: Ni–Cm −0.47 (2 at 3.31 Å, half opposed), −0.97 (2 at 3.51 Å, half opposed), −1.00 (2 at 3.79 Å, half opposed); Cm–Cm −1.86 (2 at 3.84 Å, opposed), −1.72 (1 at 4.01 Å, opposed), −1.77 (1 at 4.03 Å, opposed), −0.97 (2 at 4.12 Å, opposed); Ni–Ni −0.31 (4 at 5.59 Å, opposed), −0.39 (4 at 5.63 Å, opposed), −0.96 (2 at 5.76 Å, parallel).", "All of one atom's couplings add up to: Ni +0.89, Cm +9.14 meV. In such a sum each counts as positive where it favours this order. In the model, parallel spins lie 8.6 meV per spin above this order, with the structure held.", "Cooled in UppASD, the model ends in a spiral or canted state, 0.37 meV per spin below this order. That gain is 10.4% of the cooled state's energy. In that state the Ni–Cm pairs at 3.79 Å that are parallel in this order have a mean cosine of −0.20, and the Ni–Ni pairs at 5.76 Å that are parallel in this order have a mean cosine of −0.81. The gain is under twice what the fit misses its own energies by, so it doesn't show which state is really lower.", "In a classical Monte Carlo (UppASD) the cooled state orders at 24 K, against 35 K in mean field. That state isn't the collinear order that was calculated. The Curie–Weiss temperature is −40 K for these classical spins.", "With the same couplings, quantum spins that all had one S would have mean-field and Curie–Weiss temperatures (S + 1)/S times as large as these classical ones. But the model's moments differ in size, and if the real spins do too, no such factor holds."]}, "run_times": {"this_property": ["r²SCAN+U single point, 20 runs (spin-polarised): from 13 s (20 atoms, 36 k-points) to 56 s (40 atoms, 24 k-points) on 16 vCPUs (AMD EPYC), summing to 9.6 min.", "r²SCAN+U single point, 4 runs (20 atoms, 36 k-points, spin-polarised): 26 to 46 s each on 4 vCPUs (AMD EPYC), summing to 2.4 min.", "UppASD, classical Heisenberg Monte Carlo temperature scan with the model's ground state (6 spins and 34 couplings per cell, supercells of some thousands of spins): 27 s on 16 vCPUs (Intel Xeon).", "Together these used 2.8 vCPU-hours."]}}